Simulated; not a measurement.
{"formula": "Ta6MnFe5", "space_group": "Immm", "property": "orbital make-up of the electronic states", "method": {"name": "r²SCAN, with Löwdin's projections of the states", "program": "our DFT code", "known_error": "In our tests on 61 crystals, our DFT code and VASP agreed within 0.05 eV on a centre and 1 point on a share nine times in ten, but another choice of orbitals often changes a share by 10 to 60% of itself, and typically moves a centre by 0.1 eV, or by 0.3 for an early metal's d and 0.7 for a metal's p."}, "notes": ["Our DFT code projects the states on free atoms' orbitals, made orthogonal by Löwdin's method, and our own script averages over energy, so counts and shares are approximate.", "A shell's centre is the mean energy of the middle 80% of its filled states, over all its element's atoms, and its marks are the means around their 10% and 90% points. Its count includes its share of the bonds, so a formally empty shell has one too.", "Energies are from the Fermi level, and states are counted down to −12 eV, or −17 for Ta 5d. A shell may have gaps between its marks, so its centre is a mean and needn't be a level. Weight in a distant band can pull a mark far out, and the centre too.", "Densities of states are of both spins, and are converged to about 5%, except beside narrow peaks and in dips. Those at the Fermi level are averaged over about 0.1 eV, so beside a steep edge they take in its tail.", "The rest of the states lies in shells that aren't named, such as most elements' outer s, or in no orbital, as between the atoms. Most metals' empty p shells aren't projected on, so their neighbours' counts and shares take in part of that weight.", "These states are calculated without spin–orbit coupling, which would split Ta 5d.", "The remaining notes are on the crystal's structure and ground state.", "r²SCAN puts the magnetic metals Cr, Fe and Co too low in energy beside many of their compounds, so one that has been made can seem unstable, most of all where that element is among its competing phases.", "r²SCAN can give a metal moments that are too large, or that the real one lacks, and can choose the wrong order."], "structure": {"cell": {"a": 4.328, "b": 6.099, "c": 13}, "sites": [["Ta", "4g", 0, 0.2492, 0], ["Ta", "8l", 0, 0.2505, 0.3336], ["Mn", "2b", 0, 0.5, 0.5], ["Fe", "2c", 0.5, 0.5, 0], ["Fe", "4i", 0, 0, 0.1659], ["Fe", "4j", 0.5, 0, 0.3331]], "relaxed_in": "r²SCAN", "starting_structure": "a calculated one from the Alexandria database"}, "values": {"filled_shells": {"Ta 5d": {"electrons_per_atom": 4.0, "centre_eV": -2.82, "lower_mark_eV": -4.8, "upper_mark_eV": -0.9}, "Mn 3d": {"electrons_per_atom": 6.0, "centre_eV": -1.92, "lower_mark_eV": -3.8, "upper_mark_eV": -0.8}, "Fe 3d": {"electrons_per_atom": 6.8, "centre_eV": -2.17, "lower_mark_eV": -4.0, "upper_mark_eV": -0.7}}, "states_at_the_fermi_level_per_eV_per_atom": 0.67, "mean_states_per_eV_per_atom_in_ranges_from_the_fermi_level": {"−1.5 to 0 eV": 1.05, "−0.3 to 0 eV": 0.65, "0 to 0.3 eV": 0.66, "0 to 1.5 eV": 0.76}, "shares_at_the_fermi_level_percent": {"Ta 5d": 44, "Fe 3d": 34, "Mn 3d": 6, "the rest": 15}, "states_at_the_fermi_level_per_eV_per_atom_of_its_element": {"Ta 5d": 0.59, "Mn 3d": 0.5, "Fe 3d": 0.55}}, "ground_state": {"method": "r²SCAN", "program": "our DFT code", "energy_above_hull_meV_per_atom": 48, "magnetic_order": "ferromagnetic"}, "notes_on_the_results": {"notes": ["Within 1.5 eV of the Fermi level the density of states, per eV and atom and averaged over about 0.1 eV, is highest (1.60) at −1.40 eV. Within 1.5 eV of the Fermi level it is lowest (0.58) at +0.80 eV."]}, "run_times": {"this_property": ["Our DFT code, r²SCAN single point with density of states (12 atoms, 9×9×9 k-mesh, 16×16×16 k-mesh for the density of states, spin-polarised): 2.7 min on 16 vCPUs (AMD EPYC)."]}}